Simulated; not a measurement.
{"formula": "MoSe2", "space_group": "P6_3/mmc", "property": "a dopant's or impurity's charge states, levels and formation energy", "of": {"defect": "interstitial Ag"}, "series": ["Guests between the atoms in MoSe2 (P6_3/mmc)", "Ag between the atoms in different crystals"], "results": {"r²SCAN+rVV10": {"method": {"name": "r²SCAN+rVV10 supercell at one k-point, searched from several starting structures in PBEsol, corrected for its size, and set against HSE06's band edges, with the energies of the states that are stable or nearly so from a larger supercell of 114 atoms at four k-points", "program": "VASP 6.6.1 for the supercells and the alignment of the band edges, and our DFT code for the host's permittivities, gap in HSE06 and competing phases, with our own scripts for the search, the relaxations and the size correction", "known_error": "As it's run here, against 10 measured levels of interstitials (all in Si or Ge), this method was 0.08 eV off on average, or 7% of the gap (18% at worst), where guessing mid-gap is 27% off. Any that it didn't find in the gap (2) count as at its edge. That passed our mark. As it's run here, against 33 measured levels of 4d and 5d metals on a site (21 in Si or Ge), this method was 0.18 eV off on average, or 14% of the gap (35% at worst), and mostly too high, where guessing mid-gap is 26% off. Any that it didn't find in the gap (5) count as at its edge. That passed our mark. The tests of the method as it's run here weren't blind: the calculation, and our rules for which values count, were refined after results on those cases had been seen, though nothing was fitted to them. Formation energies were checked only for 8 interstitial 3d metals in Si, and were 0.43 eV (16%) from measured ones on average, and mostly too low.", "formation_energies": "They are VASP's, all lowered by 0.06 eV, which is our DFT code's difference from it on single points at a charge of +1, each with its own elements. That is because VASP's PAW files here are lighter."}, "values": {"host_band_gap_in_HSE06_eV": 1.39, "stable_charges": [1, 0], "transition_levels": [{"charges": "+1/0", "above_valence_band_eV": 1.3, "below_conduction_band_eV": 0.09, "kind": "probably a shallow donor"}], "formation_energy_with_fermi_level_at_valence_band_top_eV": {"+1": 1.15, "0": 2.45}, "formation_energy_with_fermi_level_in_mid_gap_eV": 1.85, "growth_for_these_energies": {"favours_the_defect": "most", "chemical_potentials_from_elements_at_0_K_eV": {"Ag": 0.0}, "in_equilibrium_with": ["elemental Ag"]}, "unpaired_electrons": {"+1": 0, "0": 1}}, "bader_charges": {"method": "Bader's partition of r²SCAN+rVV10's density in our DFT code, on VASP's structures and spins, in units of e. They are usually much smaller than formal charges.", "by_the_cell's_charge": {"+1": {"guest": 0.45, "nearest_neighbours": [{"element": "Se", "count": 6, "mean_charge": -0.56, "in_the_perfect_crystal": -0.53}]}, "0": {"guest": 0.37, "nearest_neighbours": [{"element": "Se", "count": 6, "mean_charge": -0.57, "in_the_perfect_crystal": -0.53}]}}}, "second_code": {"method": "Our DFT code repeated the stable states in r²SCAN+rVV10 as single points on VASP's structures and spins, with its own PAW files and its own energies of the elements. It then searched each for a lower electronic state, with the spin free and the atoms held. The structures, the band edges, any change in a larger supercell and any hydrogen-like estimate are taken from the first calculation, so those aren't checked.", "levels_above_valence_band": {"(+1/0)": {"VASP_eV": 1.3, "dft_eV": 1.31, "difference_as_percent_of_the_gap": 0.4}}, "formation_energy_from_the_elements_in_mid_gap": {"VASP_eV": 1.9, "dft_eV": 1.85, "difference_as_percent": -2.9}, "search_by_charge": {"+1": "It found no state more than 0.05 eV lower.", "0": "It found no state more than 0.05 eV lower."}}}, "HSE06": {"method": {"name": "HSE06 supercell at one k-point, with the atoms relaxed from where r²SCAN+rVV10 left them after a search in PBEsol, and corrected for its size, with r²SCAN+rVV10's changes of energy in a larger supercell of 114 atoms at four k-points", "program": "Our DFT code, after the semilocal runs in VASP 6.6.1, with our own scripts for the search, the relaxations and the size correction", "known_error": "As it's run here, against 9 measured levels of interstitials (all in Si or Ge), this method was 0.13 eV off on average, or 12% of the gap (28% at worst), where guessing mid-gap is 26% off. Any that it didn't find in the gap (2) count as at its edge. That missed our pass mark, since it lacked over a fifth of the levels. It gave no value for 1 more. As it's run here, against 33 measured levels of 4d and 5d metals on a site (21 in Si or Ge), this method was 0.12 eV off on average, or 10% of the gap (32% at worst), and mostly too high, where guessing mid-gap is 26% off. Any that it didn't find in the gap (6) count as at its edge. That passed our mark. The tests of the method as it's run here weren't blind: the calculation, and our rules for which values count, were refined after results on those cases had been seen, though nothing was fitted to them."}, "values": {"host_band_gap_eV": 1.41, "stable_charges": [1, 0], "transition_levels": [{"charges": "+1/0", "above_valence_band_eV": 1.21, "below_conduction_band_eV": 0.21, "doubt": "One of its states may have a widely spread carrier, so it is less sure"}]}}, "DD-RSH-CAM": {"method": {"name": "DD-RSH-CAM supercell at one k-point, with the atoms relaxed from where r²SCAN+rVV10 left them after a search in PBEsol, and corrected for its size, with r²SCAN+rVV10's changes of energy in a larger supercell of 114 atoms at four k-points", "program": "Our DFT code, after the semilocal runs in VASP 6.6.1, with our own scripts for the search, the relaxations and the size correction", "known_error": "As it's run here, against 9 measured levels of interstitials (all in Si or Ge), this method was 0.23 eV off on average, or 20% of the gap (54% at worst), and mostly too high, where guessing mid-gap is 26% off. Any that it didn't find in the gap (2) count as at its edge. That missed our pass mark, since it lacked over a fifth of the levels. It gave no value for 1 more. As it's run here, against 31 measured levels of 4d and 5d metals on a site (21 in Si or Ge), this method was 0.17 eV off on average, or 13% of the gap (32% at worst), and mostly too high, where guessing mid-gap is 25% off. Any that it didn't find in the gap (6) count as at its edge. That passed our mark. It gave no value for 2 more. The tests of the method as it's run here weren't blind: the calculation, and our rules for which values count, were refined after results on those cases had been seen, though nothing was fitted to them."}, "values": {"host_band_gap_eV": 1.38, "stable_charges": [1, 0], "further_charges_may_be_stable": true, "transition_levels": [{"charges": "+1/0", "above_valence_band_eV": 1.16, "below_conduction_band_eV": 0.22, "doubt": "One of its states may have a widely spread carrier, so it is less sure"}]}}}, "agreement": "The functionals r²SCAN+rVV10, HSE06 and DD-RSH-CAM agree that this defect can turn positive (a donor level), and that it is stable at a charge of +1 and 0. A level counts here however deep it is, and needn't dope the crystal. Further charges may be stable in DD-RSH-CAM. The one level that can be compared is (+1/0): r²SCAN+rVV10, HSE06 and DD-RSH-CAM put it 94%, 86% and 84% of the way up their gaps, and differ by 10% of the gap. These results aren't independent: the hybrids start from r²SCAN+rVV10's structures and spins, or from each other's, and try no other charge, and r²SCAN+rVV10 takes HSE06's band edges.", "formation_energy_from_the_elements_in_mid_gap": {"about": "The guest comes from its element at 0 K, and any atom that it replaces returns to its own, so no compound limits their chemical potentials. The Fermi level is in the middle of HSE06's gap, and each method has its own lowest charge there. The elements have r²SCAN's structures and magnetic orders in each method, but for weak moments and moves worth under 0.05 eV, and any change that r²SCAN found in a larger supercell is added in each. Unless it's noted otherwise, the r²SCAN and rev-vdW-DF2 values are VASP's, shifted by our DFT code's difference from it on single points in r²SCAN. The HSE06 value comes from the same code and supercells as its levels, with no dispersion forces. The rev-vdW-DF2 value comes from single points in VASP on r²SCAN's structures and spins, at each charge within 0.5 eV of the lowest in r²SCAN. HSE06's and rev-vdW-DF2's formation energies haven't been checked against measurements.", "r²SCAN+rVV10": {"program": "VASP, shifted towards our DFT code", "charge": 1, "energy_eV": 1.85}, "HSE06": {"program": "our DFT code", "charge": 1, "energy_eV": 1.91, "by_charge_with_fermi_level_at_valence_band_top_eV": {"+1": 1.2, "0": 2.41}}, "rev-vdW-DF2": {"program": "VASP, shifted towards our DFT code", "charge": 1, "energy_eV": 1.93}, "agreement": {"on_the_sign": "they agree", "spread_eV": 0.08, "spread_as_percent_of_the_mean_size": 4}}, "explaining_quantities": {"about": "These are for the first supercell, and the charges that came out stable, except those whose energy is only an estimate. Each functional relaxes from the last one's structure, and stops once it's predicted to gain under 8 meV more (16 in r²SCAN, after its first step), so distances may be a few hundredths of an Å off its own minimum, or still the last one's. One k-point can split bonds that should be equal, by as much as 6% for a soft centre in a narrow gap, and so a splitting of that size doesn't show a real distortion. A guest's move off its site may be false too. Orbitals are Kohn–Sham ones at the supercell's one k-point, which misses the band edges, and count from that functional's own valence-band top with no correction for the cell's charge, so they aren't transition levels. The nearest atoms needn't all be bonded.", "host_band_edges_on_r²SCAN+rVV10's_structure_with_the_mean_potentials_aligned": {"r²SCAN+rVV10": {"valence_band_top_eV": 0.0, "conduction_band_bottom_eV": 0.98}, "HSE06": {"valence_band_top_eV": -0.24, "conduction_band_bottom_eV": 1.15}}, "host_static_permittivity_in_r²SCAN_principal_values": [6.8, 16.4, 16.4], "r²SCAN+rVV10": {"moments_and_shares": "within VASP's atomic spheres", "by_charge": {"+1": {"nearest_atoms_Å": {"Se": [2.63, 2.63, 2.63, 2.64, 2.64, 2.64]}, "largest_move_of_a_host_atom_Å": 0.17, "the_cell's_moment_μB": 0, "highest_filled_orbital": {"eV": -0.19, "percent_on_the_guest": 0}, "lowest_empty_orbital": {"eV": 1.06, "percent_on_the_guest": 8}}, "0": {"nearest_atoms_Å": {"Se": [2.62, 2.63, 2.63, 2.63, 2.63, 2.63]}, "largest_move_of_a_host_atom_Å": 0.16, "the_cell's_moment_μB": 1, "moment_on_the_guest_μB": 0.06, "highest_filled_orbital": {"eV": 0.98, "percent_on_the_guest": 8}, "lowest_empty_orbital": {"eV": 1.1, "percent_on_the_guest": 7}}}}, "HSE06": {"moments_and_shares": "Hirshfeld's and Voronoi's, in our DFT code", "by_charge": {"+1": {"no_atom_moved_in_this_functional": true, "nearest_atoms_Å": {"Se": [2.64, 2.65, 2.65, 2.65, 2.65, 2.65]}, "largest_move_of_a_host_atom_Å": 0.17, "the_cell's_moment_μB": 0, "highest_filled_orbital": {"eV": -0.2, "percent_on_the_guest": 0}, "lowest_empty_orbital": {"eV": 1.5, "percent_on_the_guest": 8}}, "0": {"no_atom_moved_in_this_functional": true, "nearest_atoms_Å": {"Se": [2.64, 2.64, 2.64, 2.65, 2.65, 2.65]}, "largest_move_of_a_host_atom_Å": 0.16, "the_cell's_moment_μB": 1, "moment_on_the_guest_μB": 0.08, "highest_filled_orbital": {"eV": 1.18, "percent_on_the_guest": 8}, "lowest_empty_orbital": {"eV": 1.54, "percent_on_the_guest": 8}}}}, "DD-RSH-CAM": {"moments_and_shares": "Hirshfeld's and Voronoi's, in our DFT code", "by_charge": {"+1": {"no_atom_moved_in_this_functional": true, "nearest_atoms_Å": {"Se": [2.64, 2.65, 2.65, 2.65, 2.65, 2.65]}, "largest_move_of_a_host_atom_Å": 0.17, "the_cell's_moment_μB": 0, "highest_filled_orbital": {"eV": -0.18, "percent_on_the_guest": 0}, "lowest_empty_orbital": {"eV": 1.49, "percent_on_the_guest": 8}}, "0": {"no_atom_moved_in_this_functional": true, "nearest_atoms_Å": {"Se": [2.64, 2.64, 2.64, 2.65, 2.65, 2.65]}, "largest_move_of_a_host_atom_Å": 0.16, "the_cell's_moment_μB": 1, "moment_on_the_guest_μB": 0.07, "highest_filled_orbital": {"eV": 1.1, "percent_on_the_guest": 8}, "lowest_empty_orbital": {"eV": 1.54, "percent_on_the_guest": 7}}, "-1": {"is_settled": false, "nearest_atoms_Å": {"Se": [2.63, 2.64, 2.64, 2.65, 2.65, 2.65]}, "largest_move_of_a_host_atom_Å": 0.16, "the_cell's_moment_μB": 0, "highest_filled_orbital": {"eV": 1.15, "percent_on_the_guest": 8}, "lowest_empty_orbital": {"eV": 1.63, "percent_on_the_guest": 1}}}}}, "structure": {"host": {"relaxed_in": "r²SCAN+rVV10", "relaxed_by": "our DFT code", "cell": {"a": 3.305, "c": 13.093}, "sites": [["Mo", "2c", "1/3", "2/3", 0.25], ["Se", "4f", "1/3", "2/3", 0.6234]], "starting_structure": "a calculated one from the Materials Project"}, "defect_in_r²SCAN+rVV10": {"supercell_vectors_Å": [[9.916, 0.0, 0.0], [4.958, 8.588, 0.0], [0.0, 0.0, 13.093]], "the_16_nearest_atoms_from_the_guest_by_charge_Å": {"+1": [["Se", 0.01, -1.94, 1.78], ["Se", -1.68, -0.98, -1.78], ["Se", -1.68, 0.98, 1.77], ["Se", 0.0, 1.95, -1.78], ["Se", 1.69, 0.98, 1.77], ["Se", 1.69, -0.98, -1.78], ["Mo", -1.66, -0.96, 3.4], ["Mo", 1.67, -0.96, 3.4], ["Mo", -1.66, 0.96, -3.4], ["Mo", 0.0, 1.92, 3.4], ["Mo", 0.01, -1.92, -3.4], ["Mo", 1.67, 0.96, -3.4], ["Se", -3.29, -1.9, 1.71], ["Se", -3.3, 1.9, -1.71], ["Se", 3.3, 1.9, -1.71], ["Se", 3.31, -1.9, 1.71]], "0": [["Se", 0.0, -1.94, 1.77], ["Se", 0.0, 1.94, -1.77], ["Se", -1.68, 0.98, 1.77], ["Se", -1.69, -0.98, -1.77], ["Se", 1.69, -0.98, -1.77], ["Se", 1.69, 0.98, 1.77], ["Mo", 1.66, -0.95, 3.4], ["Mo", -1.66, 0.96, -3.4], ["Mo", 0.0, 1.92, 3.4], ["Mo", 0.0, -1.92, -3.4], ["Mo", -1.66, -0.96, 3.4], ["Mo", 1.67, 0.96, -3.4], ["Se", -3.3, -1.9, 1.71], ["Se", -3.3, 1.9, -1.71], ["Se", 3.3, -1.9, 1.71], ["Se", 3.3, 1.9, -1.71]]}}}, "notes": {"on all the methods": ["Charges from +3 to −1 were calculated, in a supercell of 54 atoms whose images lie 9.9 Å apart. There, at one mean-value k-point, away from Γ, VASP relaxed 80 defect structures with PBEsol, and then, with r²SCAN+rVV10, the best at each charge that the defect held. A relaxation stops, often at its first step in the second functional, once it is predicted to gain under 4 meV more in the first or 8 meV in the second (16 after its first step), and that gain is counted. One that runs out of steps may have up to 50 meV left. The size correction (after Kumagai and Oba) uses a static permittivity of 6.8 to 16.4 by axis. That correction takes the crystal as uniform, and served for the search's comparisons of sites, structures and spins in PBEsol and r²SCAN+rVV10, and for relaxation energies. For the formation energies and levels it was then replaced, in each functional and supercell, by a like correction for a Gaussian charge in a stack of dielectric slabs, one for each layer, with 0.6 Å of vacuum between them and the same overall permittivities. That includes a dipole across the nearest gap between layers, whose size was matched to the far atoms' potentials. None of the tests against measurements used the slabs. Of the structures in PBEsol, 64 began from random places, at charges of +1, 0 and −1. An earlier best structure at each such charge was also relaxed further in PBEsol, towards a tolerance of 0.2 meV. Where PBEsol left other forms near the best there, the lowest few were relaxed in r²SCAN+rVV10 too. That stage found no clearly lower state that is counted. Since the first supercell's size can decide between close structures, one more of them, at a charge of +1, was relaxed in r²SCAN+rVV10 in a larger one too. No clearly lower state came of that.", "Only its likeliest places and some random ones were calculated, so a lower one may have been missed.", "A guest that takes a host atom's site, and leaves that atom between the others, can count as this defect too, but the search often misses such forms. The values aren't compared with those of the two as separate defects, which may cost less.", "Only the nearest neighbours are listed, so longer bonds may be left out.", "Every value leaves out spin–orbit coupling, which in r²SCAN+rVV10 hardly changes the host's gap.", "The host was relaxed with its symmetry kept. On a coarser k-mesh that both codes took, VASP's gap with the supercell's PAW files differs from our DFT code's in HSE06 by −0.001 eV (−0.1%), and in DD-RSH-CAM by +0.014 eV (+1.0%).", "DD-RSH-CAM's share of exact exchange comes from the electronic permittivity in r²SCAN, and wasn't made self-consistent. Fitted to the screening in the random-phase approximation on r²SCAN's bands, its inverse range is 1.35 Å⁻¹.", "The search can still miss a lower structure. In 91 settled defects of a random sample, twelve further random starting structures at each charge that they held lowered the least energy at some Fermi level by over 0.1 eV in 11, in r²SCAN's first supercell. The median of those falls was 0.4 eV (17% of the gap), and the largest 1.9 eV. Counting unstable charges too, 27 of 424 states fell by over 0.1 eV. This record's search had one more round than was tested there, and how often that still misses a structure wasn't measured.", "To scale any error here, 0.1 eV is 7.2% of this crystal's gap in HSE06. The tests and other runs of ours that the methods' notes cite mostly used earlier builds of the programs."], "on r²SCAN+rVV10": ["Aligned by the mean electrostatic potential, HSE06's valence-band top lies 0.24 eV below r²SCAN+rVV10's, and its conduction-band bottom 0.18 eV above r²SCAN+rVV10's, whose gap is 0.98 eV with the supercell's settings. Unless it is said below, a deep level stays put while those edges move, so its depth changes by that edge's shift.", "With r²SCAN+rVV10, VASP also relaxed the states that are stable or nearly so in a larger supercell, of 114 atoms whose images lie 14.4 Å apart, and corrected them likewise. That changed their energies by +0.05 eV at +1, +0.01 eV at 0 and −0.05 eV at −1. In that cell they and the perfect crystal were last relaxed with four k-points in place of one, which by itself changed their energies by up to 0.01 eV, except that a state with a trapped or a widely spread carrier kept one, and takes that change from a state without it. The results include those changes, while the structures are the first cell's. Any other charge takes the change of the nearest one that was repeated. Counting from the valence-band top, the first cell alone gave (+1/0) shallow, about 0.054 eV from the conduction-band bottom by a hydrogen-like model.", "At a charge of 0 the electron has a wide orbital made of the band's own states, so that electron's energy is counted from the conduction-band bottom, and moves with it from r²SCAN to HSE06.", "At a charge of +1, it has 6 Se at 2.63 Å. At a charge of 0, with one unpaired electron, it has 6 Se at 2.63 Å.", "Each layer's mean position in its plane was held, since in a supercell one defect can make whole layers slide, as it couldn't in a large crystal. Where Ag has a partly filled d or f shell, its levels are less sure, since r²SCAN misplaces such a shell.", "With the Fermi level at the valence-band top, the formation energy is 3.96 eV at a charge of −1. By these runs that charge is never stable, and in a larger cell the defect may not keep it.", "The level (+1/0) is probably shallow, since nearly all of its depth is the correction for the cell's size.", "The chemical potentials rest on energies at 0 K in r²SCAN+rVV10, by our DFT code, of the elements, the host and any competing phases, each relaxed within its symmetry and searched for lower magnetic states in small cells. Those phases were picked from lists of known and predicted crystals by earlier calculations and learned potentials' estimates, so one may have been missed. Unmeasured cells that seem to be only the host with a little of the guest weren't counted."], "on HSE06": ["Our DFT code then relaxed the perfect cell and three of the defect's structures in HSE06, on the same lattice but without dispersion forces. The perfect cell's atoms moved by up to 0.02 Å, which gained 0.16 eV, and the defect's structures were given the same moves beforehand. The valence-band top and the gap of 1.41 eV are HSE06's by our DFT code for the crystal's own cell, whose atoms were relaxed likewise, but on a k-mesh and with its symmetry kept. That widened the gap by 0.02 eV.", "A carrier is widely spread in the hybrid. Such an electron's level is less sure, and for interstitial 3d metals in Si has come out too shallow.", "At each structure's end our DFT code searched for a lower electronic state, with the net spin free. The atoms were held in that search, so it can miss a state that is lower only once they have moved. At a charge of −1 that search didn't finish.", "With r²SCAN+rVV10, VASP also relaxed the states that are stable or nearly so in a larger supercell, of 114 atoms whose images lie 14.4 Å apart, and corrected them likewise. That changed their energies by +0.05 eV at +1, +0.01 eV at 0 and −0.05 eV at −1. In that cell they and the perfect crystal were last relaxed with four k-points in place of one, which by itself changed their energies by up to 0.01 eV, except that a state with a trapped or a widely spread carrier kept one, and takes that change from a state without it. HSE06 wasn't run in that cell, and its energies at those charges are given the same changes. Any other charge takes the change of the nearest one that was repeated.", "As the Fermi level rises through the gap, the defect's charge goes from +1 to 0. (+1/0) lies 1.21 eV above the valence-band top and 0.21 eV below the conduction-band bottom. No negative state was found to be stable in the gap (though −1 misses by under 0.01 eV).", "Counting from the valence-band top, the study from r²SCAN+rVV10's energies, in HSE06's gap of 1.39 eV on r²SCAN's structure, has (+1/0) at 1.30 eV.", "At a charge of +1, it has 6 Se at 2.65 Å. At a charge of 0, with one unpaired electron, it has 6 Se at 2.64 Å.", "The defect's own relaxation in HSE06 gained 0.00 eV at +1, 0.00 eV at 0 and 0.00 eV at −1. At a charge of 0 a carrier has a wide orbital, which in so small a cell gains up to 0.12 eV too much by exchange with itself, so it may be bound that much less.", "The following capture's numbers are only for information, and aren't settled, since a carrier has a wide orbital, which so small a cell confines. At a charge of 0 the defect can capture a hole from the valence-band top, which frees 1.21 eV. The atoms then move, by 0.6 amu^½ Å in mass-weighted distance, and give 0.02 eV to phonons, so the emission peaks at 1.18 eV. They relax too little within the cell for the phonons' energy to be told from noise, but by a classical estimate the band is 0.08 eV wide at half its height at 300 K. As it came, that energy is 32 meV, for a Huang–Rhys factor of 0.6, which is only for information. The two states' parabolas cross 16.8 eV up, which is the classical barrier to capture without light. Any error in HSE06's gap passes into these energies.", "Each layer's mean position in its plane was held, since in a supercell one defect can make whole layers slide, as it couldn't in a large crystal. Where Ag has a partly filled d or f shell, its levels are less sure, since its starting structures and spins come from semilocal functionals, and a hybrid too can misplace such a shell."], "on DD-RSH-CAM": ["Our DFT code then relaxed the perfect cell and three of the defect's structures in DD-RSH-CAM, on the same lattice but without dispersion forces. The perfect cell's atoms moved by up to 0.02 Å, which gained 0.14 eV, and the defect's structures were given the same moves beforehand. The valence-band top and the gap of 1.38 eV are DD-RSH-CAM's by our DFT code for the crystal's own cell, whose atoms were relaxed likewise, but on a k-mesh and with its symmetry kept. That widened the gap by 0.02 eV. DD-RSH-CAM's share of exact exchange falls from 100% at short range to 8% at long range, which is the inverse of the crystal's electronic permittivity, and is half way between at 0.4 Å. Where a band edge is made of d levels whose shell isn't full, DD-RSH-CAM's gap can be far too wide: by 1 to 3 eV in the monoxides from MnO to NiO (Liu et al., 2020, J. Phys.: Condens. Matter 32, 015502). In our tests it is 0.7 eV too wide in TiO₂, whose shell is empty, and in LiCoO₂, whose cobalt has no moment, it is 6.5 eV where HSE06 gives 4.2.", "A carrier is widely spread in the hybrid. Such an electron's level is less sure, and for interstitial 3d metals in Si has come out too shallow. The levels beside a charge of −1 aren't settled.", "A charge of −1 isn't counted, since its last carriers are probably the band's own, which only so small a cell holds near the defect.", "At each structure's end our DFT code searched for a lower electronic state, with the net spin free. The atoms were held in that search, so it can miss a state that is lower only once they have moved. For the states that count it found none more than 0.03 eV lower.", "With r²SCAN+rVV10, VASP also relaxed the states that are stable or nearly so in a larger supercell, of 114 atoms whose images lie 14.4 Å apart, and corrected them likewise. That changed their energies by +0.05 eV at +1, +0.01 eV at 0 and −0.05 eV at −1. In that cell they and the perfect crystal were last relaxed with four k-points in place of one, which by itself changed their energies by up to 0.01 eV, except that a state with a trapped or a widely spread carrier kept one, and takes that change from a state without it. DD-RSH-CAM wasn't run in that cell, and its energies at those charges are given the same changes. Any other charge takes the change of the nearest one that was repeated.", "As the Fermi level rises through the gap, the defect's charge seems to go from +1 to 0, then −1. (+1/0) lies 1.16 eV above the valence-band top and 0.22 eV below the conduction-band bottom. (0/−1) isn't settled, and came out 1.38 eV above the valence-band top and 0.01 eV below the conduction-band bottom.", "Counting from the valence-band top, the study from r²SCAN+rVV10's energies, in HSE06's gap of 1.4 eV, has (+1/0) at 1.30 eV. That puts (+1/0) 0.09 eV below HSE06's conduction-band bottom.", "At a charge of +1, it has 6 Se at 2.65 Å. At a charge of 0, with one unpaired electron, it has 6 Se at 2.64 Å. At a charge of −1, it has 6 Se at 2.64 Å.", "The defect's own relaxation in DD-RSH-CAM gained 0.00 eV at +1, 0.00 eV at 0 and 0.00 eV at −1. At a charge of 0 and −1 a carrier has a wide orbital, which in so small a cell gains up to 0.14 eV too much by exchange with itself, so it may be bound that much less.", "The following capture's numbers are only for information, and aren't settled, since a carrier has a wide orbital, which so small a cell confines. At a charge of 0 the defect can capture a hole from the valence-band top, which frees 1.16 eV. The atoms then move, by 0.6 amu^½ Å in mass-weighted distance, and give 0.02 eV to phonons, so the emission peaks at 1.14 eV. They relax too little within the cell for the phonons' energy to be told from noise, but by a classical estimate the band is 0.08 eV wide at half its height at 300 K. As it came, that energy is 33 meV, for a Huang–Rhys factor of 0.7, which is only for information. The two states' parabolas cross 14.2 eV up, which is the classical barrier to capture without light. Any error in DD-RSH-CAM's gap passes into these energies.", "Each layer's mean position in its plane was held, since in a supercell one defect can make whole layers slide, as it couldn't in a large crystal. Where Ag has a partly filled d or f shell, its levels are less sure, since its starting structures and spins come from semilocal functionals, and a hybrid too can misplace such a shell."]}, "run_times": ["HSE06 single point, with a search for lower states, in our DFT code, 2 runs (54 to 55 atoms): 199 to 570 s each on 8 vCPUs (AMD EPYC, Intel Xeon).", "HSE06 relaxation, with a search for lower states, in our DFT code, 4 runs (54 to 55 atoms): 230 to 2,541 s each on 8 vCPUs (AMD EPYC, Intel Xeon).", "HSE06 band edges of the host in our DFT code, 2 runs (6 atoms): 6 to 7 s each on 16 vCPUs (AMD EPYC, Intel Xeon).", "HSE06 relaxation of the host's own cell in our DFT code (6 atoms): 10 s on 8 vCPUs (AMD EPYC).", "DD-RSH-CAM single point, with a search for lower states, in our DFT code, 2 runs (54 to 55 atoms): 353 to 1,022 s each on 8 vCPUs (Intel Xeon).", "DD-RSH-CAM relaxation, with a search for lower states, in our DFT code, 4 runs (54 to 55 atoms): 297 to 5,995 s each on 8 vCPUs (AMD EPYC, Intel Xeon).", "DD-RSH-CAM band edges of the host in our DFT code, 2 runs (6 atoms): 10 to 11 s each on 16 vCPUs (Intel Xeon).", "DD-RSH-CAM relaxation of the host's own cell in our DFT code (6 atoms): 13 s on 8 vCPUs (AMD EPYC).", "HSE06 single point of a reference in our DFT code (1 atoms): 9 s on 8 vCPUs (AMD EPYC).", "r²SCAN+rVV10 single point, with a search for lower states, in our DFT code, 3 runs (54 to 55 atoms): 124 to 331 s each on 8 vCPUs (AMD EPYC, Intel Xeon).", "r²SCAN+rVV10 single point of a reference in our DFT code (1 atoms): 4 s on 8 vCPUs (AMD EPYC)."]}